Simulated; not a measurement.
{"formula": "Sr2IrO5", "space_group": "Pnma", "property": "magnetocrystalline anisotropy and orbital moments", "method": {"name": "r²SCAN with spin–orbit coupling, in the projected form, by second variation, without the spins' canting", "program": "dft", "known_error": "Our tests hardly cover such a crystal, and so don't give its error. r²SCAN has no unique form for spins that can tilt. On 60 random magnets with small cells, in the DFT code but with older PAW data and coarser k-meshes, the spin–orbit part in its multicollinear form, which we trust less, differed from the projected form's by a median of 21%, and had the other sign for 6."}, "notes": ["These values belong to the calculated collinear order, which may well not be the real one, and another order would have others.", "In the calculated order, spins are opposed in all of the Ir–Ir pairs at 4.00 Å and in none at 5.49 Å. The real crystal's pattern can be another.", "With so heavy an element, second variation can be a third off a self-consistent result.", "With 4d and 5d ions we have set three insulators against measurements, whose sizes are uncertain by a factor of two or three. For SrRu₂O₆ and NaOsO₃ r²SCAN gave the measured easy axis, but a smaller size, by up to about five times, or fifteen with canting left out. For (NH₄)₂ReF₆, with rubidium standing in for its ammonium, it gave about twice the size that a powder's susceptibility suggests, and the other sign.", "The anisotropy is for 0 K, and includes the dipolar energy. We haven't tested the orbital moments against measurements.", "An element's sites are numbered as they come in the structure.", "The remaining notes are on the crystal's structure and ground state.", "With spin–orbit coupling a gap in r²SCAN is usually too narrow, so it needn't be nearer the real one than the gap without.", "The magnetic orders were compared without spin–orbit coupling, which is strong on Ir, and can change which is lowest.", "r²SCAN can choose the wrong magnetic order, or give one to a crystal that really has none."], "caution": "The crystal's structure or ground state is in some doubt; see the notes after the results.", "values": {"anisotropy_constant_MJ_per_m3": 1.18, "anisotropy_energy_meV_per_magnetic_atom": 0.79, "easy_axis": "a", "hard_axis": "b", "direction_is_clear_of_the_known_error": null, "orbital_moments_μB": {"spins along a": {"Ir": -0.028, "O2": 0.018, "O3": 0.018, "O4": 0.017}, "spins along c": {"Ir": -0.033, "O2": -0.009, "O3": -0.004, "O4": 0.031}}}, "structure": {"cell": {"a": 7.161, "b": 5.487, "c": 11.016}, "sites": [["Sr", "4c", 0.0199, 0.25, 0.2136], ["Sr", "4c", 0.3316, 0.25, 0.9184], ["Ir", "4c", 0.3205, 0.25, 0.5614], ["O", "4a", 0, 0, 0], ["O", "4c", 0.2139, 0.25, 0.3971], ["O", "4c", 0.4581, 0.25, 0.7069], ["O", "8d", 0.1623, 0.0014, 0.6127]], "relaxed_in": "r²SCAN", "starting_structure": "a calculated one from the Alexandria database"}, "ground_state": {"method": "r²SCAN", "program": "dft", "energy_above_hull_meV_per_atom": 2, "magnetic_order": "antiferromagnetic"}, "notes_on_the_results": {"notes": ["These values may be far off, even in sign, since it is an insulator whose Ir has a d orbital of the minority spin that is 54% full.", "Spin–orbit coupling is added to the collinear state by second variation. In r²SCAN the spin moments within atomic spheres are Ir ±1.04, O2 ±0.16, O3 ±0.24, O4 ±0.26 μB. Without spin–orbit coupling, and on a rough k-mesh, the gap is about 0.8 eV.", "The easiest direction comes out as a. Spins along c cost 0.79 meV per magnetic atom more, and along b, the hardest, 1.99. The barrier between the first two is K = 1.18 MJ/m³.", "In meV per magnetic atom, the energy along c less that along a is made of +0.80 from spin–orbit coupling in second variation and +0.00 from the dipolar fields between the atoms (without a sample's shape). Half the change in each element's spin–orbit energy is Sr +0.00, Ir +0.50, O +0.05. That splits what two elements cause together equally between them, and would add up to the first part if second order were exact.", "Orbital moments are means over a site's atoms, projected on orthogonalised (Löwdin) atomic orbitals, in second variation, and positive where parallel to the atom's spin.", "The dipolar part is summed over the spin density of the run without spin–orbit coupling. It leaves out each atom's field on itself, taking an atom to be all the points that lie nearest to it.", "In its projected form, r²SCAN sees the spin density only along the direction that is being tested, so a tilt of the spins away from that direction has no exchange field. Symmetry lets the spins cant when they lie along some of these directions. The projected form leaves out the energy of that canting, which can exceed the whole anisotropy, and reverse its sign. Second variation in the multicollinear form, which includes canting but can also give an ion a false anisotropy, above all one of spin ½, would make the whole energy along c less that along a +0.93 meV per magnetic atom, in place of +0.79.", "The finest k-mesh has 256 points, with a smearing of 0.05 eV. The directions are compared by their free energies at that smearing. The PAW data and the cutoff, of 627 eV, are the defaults of the DFT code.", "The remaining notes are on the crystal's structure and ground state.", "The ground state's band edges weren't searched for again with spin–orbit coupling, so its gap with that may be too wide.", "Without a U, the gap in r²SCAN of a compound with moments on an open d shell can be several times too narrow."]}, "run_times": {"this_property": ["r²SCAN single point (32 atoms, 32 k-points, spin-polarised): 26 s on 8 vCPUs (Intel Xeon).", "NumPy and SciPy, dipolar sum over the spin density: 18 s on 8 vCPUs (Intel Xeon).", "r²SCAN single point with force-theorem magnetic anisotropy, continued from the converged state, 3 runs (32 atoms, 32 k-points, spin-polarised): from 72 s to 4.8 min (256-point k-mesh for the non-self-consistent bands) on 8 vCPUs (Intel Xeon), summing to 9.6 min.", "Together these used 83 vCPU-minutes."]}}